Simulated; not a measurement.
{"formula": "Ba8ZrTi7O24", "space_group": "I4mm", "property": "vacancy", "of": {"defect": "Ba vacancy", "site": ["Ba", "8c", 0.2481, 0.2481, 0.2528], "charge": 0}, "method": {"name": "r²SCAN supercell, relaxed in a fixed cell", "program": "dft", "known_error": "In 25 pure metals the vacancy's energy was 0.3 eV from the measured one on average and up to 1.1 eV off, and five vacancies other than O's in compounds with a gap were 0.2 to 1.1 eV too low; no alloy or metallic compound was checked, and of magnetic compounds only two oxides, whose O vacancies were 0.3 and 0.9 eV too high."}, "notes": ["It is in a supercell of 80 atoms that repeats every 10.0 Å.", "In the compound the chemical potential of Ba is at most its element's, and wherever it is lower, the vacancy costs less by as much.", "Only the neutral defect was calculated, though in a crystal with a gap a charged one may cost less.", "An element's sites are numbered in the order in which the structure lists them.", "The remaining notes are on the crystal's structure and ground state.", "The gap in r²SCAN is typically 20 to 30% too narrow, by our tests."], "caution": "Some of these results are doubtful; see the notes after them.", "values": {"formation_energy_with_its_atom_put_in_its_element_eV": 9.14, "the_same_with_no_atom_moved_eV": 10.3, "element_as": "bcc Ba (space group Im-3m)", "change_of_net_moment_muB": 0.0}, "structure": {"cell": {"a": 8.01, "c": 16.438}, "sites": [["Ba", "8c", 0.2455, 0.2455, 0], ["Ba", "8c", 0.2481, 0.2481, 0.2528], ["Zr", "2a", 0, 0, 0.6266], ["Ti", "2a", 0, 0, 0.1312], ["Ti", "2a", 0, 0, 0.3795], ["Ti", "2a", 0, 0, 0.8773], ["Ti", "4b", 0, 0.5, 0.1321], ["Ti", "4b", 0, 0.5, 0.381], ["O", "2a", 0, 0, 0.2433], ["O", "2a", 0, 0, 0.4918], ["O", "2a", 0, 0, 0.7503], ["O", "2a", 0, 0, 0.9914], ["O", "4b", 0, 0.5, 0.2431], ["O", "4b", 0, 0.5, 0.4911], ["O", "8d", 0.2487, 0, 0.1222], ["O", "8d", 0.2489, 0, 0.3712], ["O", "8d", 0.2512, 0, 0.8719], ["O", "8d", 0.2592, 0, 0.6199]], "relaxed_in": "r²SCAN", "starting_structure": "an ordered model of a disordered alloy, made by putting other elements into a structure from the Materials Project or the Crystallography Open Database and relaxing it with the learned potential PET-OMat"}, "ground_state": {"method": "r²SCAN", "program": "dft", "energy_above_hull_meV_per_atom": 5, "magnetic_order": "none"}, "notes_on_the_results": {"notes": ["Of the sites that DFT relaxed, the cheapest is Ba2.", "Relaxing moves the nearest atoms: 12 O by 0.05 Å outwards on average.", "The crystal's gap in r²SCAN is 2.25 eV, and the vacancy leaves 2.0 holes in the valence band or near it. Electrons or holes crowd the band of so small a cell, and an estimate of that, 0.57 eV, has been taken off the energy. Even so, the vacancy's energy can lie 0.5 eV from a lone one's.", "Many real oxides, nitrides and halides trap a hole on one or two anions beside a cation's vacancy, and a functional without exact exchange tends to spread it. So such a vacancy's empty levels may lie much deeper in the gap, and nothing here shows that it is a shallow acceptor.", "The vacancy is set against the supercell relaxed without it, which lies 0.19 eV under the undistorted crystal. A learned potential (PET-OMat) gave DFT its first guesses. It finds the crystal itself ready to distort, as DFT does, so it didn't look for other minima, and one may be lower. Eight further starting structures for DFT had a new bond between two of the vacancy's anions. Those gave no clearly lower form. Also relaxed: Ba1 from its first guess, 0.13 eV higher (its largest move is Ti's 0.18 Å); Ba1 from a starting structure with bonded anions, 0.48 eV higher, but 0.09 eV lower without our estimates for crowded bands (its largest move is O's 1.30 Å and its shortest new contact is O–O at 1.47 Å); Ba2 from a starting structure with bonded anions, 0.64 eV higher (its largest move is O's 1.30 Å and its shortest new contact is O–O at 1.48 Å); Ba1 from a starting structure with bonded anions, 0.69 eV higher; Ba1 from a starting structure with bonded anions, 0.74 eV higher; Ba2 from a starting structure with bonded anions, 0.78 eV higher; Ba2 from a starting structure with bonded anions, 0.85 eV higher; Ba2 from a starting structure with bonded anions, 0.92 eV higher; Ba1 from a starting structure with bonded anions, 1.00 eV higher."]}, "run_times": {"this_property": ["The learned potential PET-OMat, relaxations of a supercell with a vacancy (79 atoms, 2 defect positions): 48 s on 16 vCPUs (Intel Xeon).", "r²SCAN relaxation in a fixed cell, 11 runs (8 k-points): from 32 s (80 atoms, 6 steps) to 99 s (79 atoms, 13 steps) on 16 vCPUs (AMD EPYC), summing to 13 min.", "r²SCAN single point, 26 runs: from 21 s (79 atoms, 8 k-points) to 71 s (79 atoms, 8 k-points, spin-polarised) on 16 vCPUs (AMD EPYC), summing to 22 min.", "r²SCAN single point, 2 runs (40 atoms): 16 s (16 k-points) and 20 s (32 k-points) on 4 vCPUs (AMD EPYC).", "Together these used 9.6 vCPU-hours.", "Its runs, timed or not, include those on the perfect crystal, but not any shared ones behind its element's energy."]}}